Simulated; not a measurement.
{"material": "amorphous Ta₆₃Al₂₄La₁₃ oxide", "family": "amorphous high-κ oxides", "design": {"base": "Ta", "second": "La", "second_percent": 13, "third": "Al", "third_percent": 24, "fourth": null, "fourth_percent": 0, "nitrogen": 0}, "nominal_atomic_percent": {"Al": 7.67, "La": 4.15, "O": 68.05, "Ta": 20.13}, "method": "One cell of this glass, which learned potentials quenched from the melt and DFT then relaxed. One cell's values scatter about the glass's. Springs kept the hot anions from pairing. So fast a quench leaves more disorder than a real glass has, and the composition may really crystallise or unmix. VASP then calculated the cells in r²SCAN+rVV10 at one k-point, without spin. A cell counts as relaxed if no force is over 0.15 eV/Å. A learned potential proposes how the ions follow a strain or a field, and directions in which it slides are pinned. That can leave one cell's modulus a fifth too high. The moduli are Voigt's averages, an upper bound. Neighbours are counted within 1.32 times the cation's usual distance to its three nearest anions, and their means are over the cations. The mean bond length averages each kind of bond's median. The formation energy is from the elements' crystals and molecules, whose runs had their own cutoff and k-meshes, with no correction. The electrons' responses are plain r²SCAN's. The spectrum is of independent electrons on a finer mesh, with the empty bands raised by HSE06's shift. Tauc's line is fitted where α is 30,000 to 200,000 per cm, and no gap is given where it ends well below the cells' lowest transitions. The index is at 633 nm, from ε∞ in a finite field, with that spectrum's dispersion.", "check_against_measurements": {"summary": "Against measurements on dense films and bulk glasses of oxides and oxynitrides, this method's mean error, and its root-mean-square error in a change, were: density 1% low and 5% (45 cases); Young's modulus 18% low and 21% (29 cases); index 1% high and 3% (34 cases); dielectric constant κ 3% low and 37% (76 cases); Tauc gap 13% low and 23% (31 cases, and 1 with no value). Over amorphous materials of all sorts, they were 1% high and 2% for 50 bond lengths, and 1% high and 13% for 53 coordination numbers. No formation energy or thermal conductivity was compared.", "properties": {"density": {"bar": "met", "least_change_taken_as_resolved": "12%"}, "Young's modulus": {"bar": "missed, with an error in a change of 21% (23% among films), against a bar of 11% and 64% for predicting no change", "least_change_taken_as_resolved": "26%"}, "refractive index": {"bar": "missed, with an error in a change of 4.1% among films, against a bar of 3.5% and 19% for predicting no change", "least_change_taken_as_resolved": "7%"}, "dielectric constant κ": {"bar": "missed, with an error in a change of 37% (45% among films), against a bar of 15% and 90% for predicting no change", "least_change_taken_as_resolved": "57%"}, "Tauc gap": {"bar": "missed, with an error in a change of 23%, against a bar of 9% and 39% for predicting no change", "least_change_taken_as_resolved": "26%"}, "mean bond length": {"bar": "missed, with an error in a change of 2.7% among films, against a bar of 2% and 22% for predicting no change", "least_change_taken_as_resolved": "4%"}, "mean coordination number": {"bar": "missed, with an error in a change of 13% (15% among films), against a bar of 10% and 69% for predicting no change", "least_change_taken_as_resolved": "17%"}}}, "atoms_in_the_cell": {"Al": 8, "La": 4, "O": 68, "Ta": 20}, "density_g_per_cm3": 6.597, "youngs_modulus_gpa": 71.602, "mean_coordination": 5.375, "mean_bond_length_angstrom": 2.008, "formation_energy_ev_per_atom": -3.137, "static_dielectric_constant": 13.515, "refractive_index": 1.971, "tauc_gap_ev": 4.903, "bulk_modulus_gpa": 64.63, "shear_modulus_gpa": 27.218, "electronic_dielectric_constant": 3.754, "hse06_gap_between_levels_at_gamma_ev": 4.819, "failures": [], "structure_from_the_learned_potential": {"cubic_cell_side_angstrom": 11.277, "positions_angstrom": {"Al": [[11.213, 2.742, 7.274], [2.29, 2.04, 9.636], [4.099, 8.352, 5.254], [0.24, 1.276, 4.532], [9.343, 3.322, 4.557], [3.048, 6.171, 6.842], [6.626, 11.111, 9.5], [6.053, 2.501, 1.461]], "La": [[9.023, 6.459, 10.512], [5.044, 7.426, 0.239], [3.519, 9.695, 8.189], [0.335, 0.759, 1.131]], "O": [[5.055, 4.676, 9.236], [7.791, 6.53, 4.316], [5.072, 7.661, 9.005], [1.114, 10.487, 7.886], [7.345, 7.884, 0.628], [3.12, 7.891, 6.668], [3.806, 2.158, 8.793], [9.72, 3.4, 6.376], [5.15, 3.979, 1.772], [3.036, 0.509, 5.214], [2.304, 8.524, 9.908], [10.768, 7.932, 8.888], [7.62, 1.261, 9.024], [6.913, 1.832, 2.821], [10.212, 7.171, 6.401], [10.535, 4.798, 4.314], [9.461, 4.121, 11.256], [4.885, 11.083, 10.007], [7.995, 7.585, 8.599], [8.229, 8.947, 2.712], [9.59, 10.17, 8.298], [3.266, 6.387, 1.954], [0.911, 1.776, 8.577], [2.375, 0.742, 10.808], [11.232, 2.908, 1.618], [9.644, 10.983, 1.513], [5.944, 8.113, 5.53], [8.511, 3.567, 8.709], [7.38, 0.669, 6.316], [9.974, 1.758, 4.153], [4.589, 9.935, 6.159], [7.712, 2.875, 5.274], [6.368, 10.175, 8.033], [5.831, 4.643, 4.35], [1.577, 5.628, 5.992], [3.048, 9.04, 3.978], [2.569, 5.759, 8.506], [4.87, 1.23, 1.201], [0.197, 10.367, 10.408], [9.879, 8.529, 0.078], [3.076, 4.044, 3.768], [2.511, 11.013, 1.942], [0.698, 7.395, 3.974], [6.836, 5.919, 10.274], [0.479, 5.582, 1.919], [0.101, 4.287, 8.237], [8.25, 9.132, 6.163], [6.307, 10.882, 4.397], [7.205, 2.51, 0.164], [0.543, 10.788, 4.228], [0.966, 2.273, 5.851], [0.412, 6.33, 10.59], [1.932, 3.593, 10.404], [9.146, 6.216, 1.703], [4.777, 2.145, 4.682], [7.188, 5.836, 6.963], [4.764, 5.576, 6.938], [5.906, 6.56, 2.346], [1.663, 1.709, 3.494], [10.119, 1.368, 10.393], [4.444, 9.455, 0.89], [9.97, 1.358, 7.578], [8.788, 3.783, 2.876], [6.241, 2.864, 7.323], [7.493, 10.474, 10.893], [4.285, 6.6, 4.581], [3.225, 3.48, 6.499], [1.102, 8.33, 1.1]], "Ta": [[11.055, 0.077, 8.751], [6.501, 1.494, 4.548], [7.729, 7.153, 2.493], [0.551, 8.461, 10.4], [10.131, 4.337, 1.789], [1.514, 7.007, 2.285], [8.216, 2.305, 7.171], [1.216, 5.028, 9.486], [6.229, 6.191, 5.385], [6.537, 10.044, 6.15], [0.019, 6.193, 5.249], [6.122, 6.216, 8.592], [9.279, 8.441, 7.594], [8.594, 9.645, 0.876], [2.839, 2.478, 4.909], [4.486, 5.129, 3.084], [3.931, 11.182, 0.404], [4.625, 3.516, 7.833], [8.621, 2.5, 10.266], [2.346, 10.761, 3.812]]}}, "structure_relaxed_by_dft": {"cubic_cell_side_angstrom": 11.131, "positions_angstrom": {"Al": [[11.054, 2.792, 7.158], [2.282, 2.004, 9.45], [3.852, 8.016, 5.145], [0.192, 1.143, 4.586], [9.204, 3.209, 4.383], [2.972, 5.798, 6.358], [6.569, 11.007, 9.311], [6.042, 2.519, 1.398]], "La": [[8.939, 6.452, 10.477], [4.996, 7.418, 0.323], [3.438, 9.42, 8.058], [0.369, 0.853, 1.117]], "O": [[5.101, 4.56, 9.108], [8.053, 6.313, 4.354], [4.947, 7.562, 8.987], [1.128, 10.328, 7.761], [7.308, 7.821, 0.749], [2.969, 7.587, 6.622], [3.654, 2.159, 8.409], [9.612, 3.489, 6.206], [5.268, 4.05, 1.736], [3.063, 0.501, 5.105], [2.358, 8.525, 9.999], [10.501, 7.906, 8.991], [7.56, 1.278, 8.796], [6.894, 1.692, 2.676], [9.956, 6.991, 6.532], [10.39, 4.602, 4.006], [9.431, 4.142, 11.091], [4.863, 11.002, 9.883], [7.763, 7.617, 8.674], [8.144, 8.932, 2.836], [9.42, 10.126, 8.076], [3.344, 6.33, 1.829], [0.889, 1.773, 8.419], [2.349, 0.715, 10.612], [0.172, 3.021, 1.533], [9.472, 11.038, 1.534], [5.723, 7.757, 5.236], [8.363, 3.605, 8.514], [7.246, 0.597, 6.124], [9.783, 1.594, 4.154], [4.424, 9.595, 5.932], [7.584, 2.86, 5.131], [6.148, 10.077, 7.854], [5.643, 4.682, 4.414], [1.23, 5.428, 5.947], [2.841, 8.708, 3.782], [2.683, 5.3, 8.16], [4.721, 1.39, 1.174], [0.176, 10.26, 10.28], [9.831, 8.502, 0.346], [2.995, 3.818, 3.394], [2.473, 10.835, 1.911], [0.44, 7.335, 4.114], [6.725, 5.875, 10.286], [0.661, 5.662, 2.093], [0.029, 4.236, 8.261], [7.968, 8.822, 6.105], [6.101, 10.665, 4.233], [7.113, 2.488, 0.057], [0.551, 10.524, 4.343], [0.988, 2.272, 5.764], [0.584, 6.308, 10.484], [1.978, 3.527, 10.288], [9.095, 6.178, 1.761], [4.724, 2.148, 4.513], [7.337, 5.762, 7.042], [4.877, 5.608, 6.809], [5.849, 6.617, 2.617], [1.547, 1.548, 3.436], [10.024, 1.408, 10.201], [4.604, 9.466, 1.043], [9.849, 1.395, 7.379], [8.697, 3.583, 2.667], [6.11, 2.846, 7.117], [7.46, 10.329, 10.678], [3.435, 6.29, 4.483], [3.243, 3.787, 6.097], [1.181, 8.269, 1.313]], "Ta": [[10.92, 0.091, 8.614], [6.417, 1.417, 4.399], [7.688, 7.137, 2.583], [0.59, 8.369, 10.501], [10.144, 4.381, 1.866], [1.699, 7.064, 2.611], [8.085, 2.303, 7.037], [1.311, 4.956, 9.344], [6.471, 6.029, 5.413], [6.363, 9.851, 5.982], [10.85, 6.022, 5.195], [6.086, 6.173, 8.562], [9.101, 8.328, 7.605], [8.472, 9.637, 0.974], [2.784, 2.46, 4.722], [4.381, 5.082, 3.004], [3.917, 11.088, 0.414], [4.527, 3.595, 7.621], [8.587, 2.614, 10.11], [2.307, 10.557, 3.778]]}}, "run_times": ["melt and quench on the learned potential PET-MAD-S 1.6 (with VASP's single points, to correct its pressure), 6 runs (100 to 101 atoms): 6,589 to 14,113 s each on 4 vCPUs (AMD EPYC).", "r²SCAN+rVV10 relaxation in VASP, 6 runs (100 to 101 atoms): 938 to 3,198 s each on 16 vCPUs (AMD EPYC).", "r²SCAN response to a field in VASP, 4 runs (100 atoms): 2,029 to 2,848 s each on 16 vCPUs (AMD EPYC, Intel Xeon).", "r²SCAN+rVV10 force constants in VASP, 4 runs (100 atoms): 580 to 1,584 s each on 16 vCPUs (AMD EPYC, Intel Xeon).", "r²SCAN+rVV10 elastic constants in VASP, 6 runs (100 to 101 atoms): 1,029 to 2,709 s each on 16 vCPUs (AMD EPYC).", "HSE06 levels in VASP, 4 runs (100 atoms): 251 to 510 s each on 16 vCPUs (AMD EPYC, Intel Xeon).", "r²SCAN optical spectrum in VASP, 4 runs (100 atoms): 699 to 1,396 s each on 16 vCPUs (AMD EPYC, Intel Xeon)."]}